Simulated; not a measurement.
{"film": "Ni", "face": "Ni(111)", "precursor": "Ni(Me-amd)2", "co_reactants": ["O2"], "abbreviations": {"HMe-amd": "N,N'-dimethylacetamidine, C4H10N2", "Me-amd": "N,N'-dimethylacetamidinate, C4H9N2"}, "about": "A calculated cycle of thermal atomic layer deposition (ALD), in growth on one face of the film itself, so it says nothing of nucleation on another material. Its values are calculated, and use a measurement only where they say so. The precursor and the process may never have been tried, and volatility wasn't calculated. * marks an adsorbed species, (g) a gas and (s) a solid. Formulas show which atoms are joined, and no multiple bonds.", "caveat": "In rev-vdW-DF2's tests of this slab with Cl, CO and an adatom, a finer k-mesh than the energies' moved an energy of adsorption by up to 0.01 eV (0.8%), a wider cell (where the site was the same) by 0.007 eV (0.4%), and more held layers by 0.01 eV (0.6%), where the percentages are of those energies' mean size. r²SCAN+rVV10 makes the clean slab a stronger magnet than rev-vdW-DF2 does (0.81 μB an atom against 0.65), and can stand apart on it: counted from CH₄ and H₂, it puts a C atom 0.48 eV higher, against at most 0.13 on the pure metals without spin.", "series": ["Thermal ALD on Ni(111) with O2, in which the metal's precursor changes", "Thermal ALD on Ni(111) from Ni(Me-amd)2, in which the co-reactant changes", "Thermal ALD from Ni(Me-amd)2 and O2, in which the film or its face changes"], "conditions": "Ni(Me-amd)2 at 10 Pa for 2 s, then O2 at 100 Pa for 10 s, each followed by 5 s in vacuum.", "method": {"slab": "The slab was cut from the crystal at rev-vdW-DF2's lattice (a = 3.497 Å), and is 6.1 Å thick, with its lowest 50% of atoms held. It's a magnet in rev-vdW-DF2, with up to 0.7 μB on an atom, and the learned potentials that proposed its structures take no spin.", "dft": "Plane-wave PAW DFT in our DFT code. Each adsorbed fragment and each step was calculated alone on a slab about 11 to 14 Å wide. Learned potentials proposed poses and paths, and rev-vdW-DF2 gave the structures and the adsorbates' harmonic vibrations. r²SCAN+rVV10, optB88-vdW and RPBE are single points on those. optB88-vdW is close kin to rev-vdW-DF2, so their agreement shows little. RPBE has no dispersion, and can leave a molecule unbound on those structures, which acts as a false barrier to its landing, so its kinetics means little for bulky precursors.", "network": "The steps were listed by rule: the loss of each ligand, the scissions of small fragments, chosen transfers of H and of ligands, and the ways to volatile products. A step outside that list may be faster. A metal complex or silane that any of our cycles doses is taken only in the pose in which it lands, even where a step makes it on the face. Some have a form that is lower by 0.2 to about 2 eV, so such a step can be far too slow. A larger ligand breaks down only by the one or two routes that a rough search with the learned potential PET-MAD found easiest, and takes H in one order. That choice matters: for one Ru precursor, adding other cycles' carbon fragments cut the growth 7 to 600 times, and the precursor's own deposition thousands of times.", "rates": "Harmonic transition-state theory, on the adsorbates' own modes less a saddle's lowest, with those under 50 cm⁻¹ raised to that, and ideal gases with their full entropy. There's no tunnelling, and equivalent paths count once. Diffusion and a molecule's landing in its adsorbed state are assumed to have no barrier. An atom joins or leaves a solid, with no barrier, as a bare adatom. On a flat face a lone one usually lies well above the solid, so the last ligand may leave more easily at a real step or island. A metal atom can also do so with one of the face's O, as at a kink, and in a further run with one halogen. Either can give etching, which may or may not be real. Where DFT's layers of a compound film's own elements, or of Al or Zn, gather into islands, atoms also pass straight between those and the solids, which can speed etching as well as growth, though a step's values are a lone adatom's. Other atoms first have to leave theirs.", "simulation": "Our own mean-field rate equations, with 15 sites a nm² and nothing fitted to measurements, ran from the clean face for up to 100 cycles. Residues can go on building up for thousands, so even a growth that isn't marked as still changing may later fall, or stop. By-products never return, one with a metal, Si or B but no C or H leaves no faster than its vapour pressure in that functional allows (where it isn't also a reactant, and the calculated solids and 100 Pa of O2 can make it up; RPBE's is often many powers of ten above the others', and can give false etching), and the face keeps its structure. In a cycle, residues stay on top and block the face, and a solid that their chemical potentials favour is only noted. The precursor was also run by itself, on the steps that all its cycles on this face share, and once more with its metal's carbides, nitrides, oxides and phosphides free to grow and one atomic layer of the film within reach. Any carbon of its own can also become graphite, with no barrier, in a third such run, and in no other. In those three its own O, and its N except on a nitride, are crowded as its other fragments are. No other solid has a surface of its own, so the model can miss the growth of an oxide that ends a real window. The cycles ended sooner only where they repeated exactly, or were very slow to integrate. Any others are marked as still changing if their deposit varied by over 5% plus 0.005 atoms a nm² in the last 30, unless they swing. A swing's mean can depend on the time steps. Bare foreign adatoms that are under 1e-20 a site name no solid, unless the face also holds islands of them, or bare carbon chains.", "crowding": "A fragment's binding weakens as in DFT's layers of it, or of one with the same two or more atoms other than H, and steeply beyond the densest, which a small cell can make too sharp for a large ligand. Any other, and NH3, is raised by the layer's spreading pressure times its van der Waals footprint, and if it's volatile by at most its binding. Any attraction in DFT's layers is left out, unless single atoms gather into islands. A gas with a calculated vapour pressure counts as volatile above 1e-4 Pa, a sharp switch that can itself start or stop the growth. Only this cycle's own layers lend their curves, so another cycle on this face may crowd the same fragment differently. A molecule that may lie on top of the layer takes almost no room, so one that evaporates slowly can pile up past a layer. A metal complex's saddle is raised as its reactants are, and any other by the mean of its two sides. There are no hydrogen bonds between unlike species, so NH3 and H2O are hindered too much. In 5678 of our rev-vdW-DF2 calculations of a fragment or a saddle in a layer of another, made after this rule was chosen, the mean rise was 0.52 eV, and 0.80 eV by this rule, whose mean error was 0.50 eV (77% of the rises' mean size). 40% of those layers were of O, CO, Cl or F, and 75% on pure metals. A full layer can jam, since a step's products need their whole size in it, which can give a false lack of growth. Growth can be very sensitive to those sizes: making one residue 7% smaller cut one cycle's a hundredfold, and giving fragments that differ only in H their own sizes, in place of one, moved some onsets by over 200 K, in several functionals alike. The model also assumes that H crowds only H, that bare metal atoms crowd only each other, that a co-reactant's own O, N, halogen, Si, B, Al or Zn species crowd only each other (but for O beside a halide or oxide precursor), and that all the rest crowd each other. In DFT's layers those groups do crowd each other. The assumption stands in for a real layer's defects and for reactions on top of it, so the groups' amounts can add up to more than a real face holds. One further run has a single group. Where a layer was calculated in two cells, and its lone fragment binds more strongly in the wider one than in the narrower, that gain is left out, as is any smaller repulsion."}, "checks_against_measurements": ["This model missed our pass mark against published processes (70% of each outcome right, and temperatures within 50 K, better than guessing their median and 75% in order). So did an earlier version, whose cases guided its changes. It ran at its own doses, on flat faces, and is fitted to no case, but wasn't built blind to any. Growth counted, self-limited or not, at any temperature that the paper tried, unless one foreign solid stayed favoured. The figures are rev-vdW-DF2's. Its new cases are too few for a pass. Of 6 processes that grew the metal, it grew it in 3, but all of those are just old cases with one more dose. In 6 that grew an oxide or a nitride, it grew no metal, but nothing else either. For 7 precursors, its temperatures of decomposition were a mean 219 K from the published ones (42% of the absolute temperature; +162 K with its sign), or 120 K (23%; +40 K) if their carbon can become graphite, against 85 K for guessing their median. Many of the published ones are only upper bounds, and one is disputed. On the old cases, which are no test of the changes, it grew the metal in 19 of the 24 that did (RPBE in 4, and rev-vdW-DF2 in 2 if every adsorbate crowds every other), and wrongly in 3 of the 11 that didn't. It was off by 78 K (16%; +58 K) in 18 lowest reported temperatures of growth, against 47 K for guessing, and by 267 K (50%; +255 K) in 8 of decomposition, or 126 K (24%; +37 K) with graphite, against 86 K. Temperatures outside 50 to 650 °C count as those ends, and without graphite 9 of the 15 precursors didn't decompose below 650 °C. Most of the processes that grew the metal burn the ligands of Ru, Rh or Ir, and none confirms the model's growth from a chloride, or of a silicide or an aluminide.", "The model also missed our pass mark on published processes for Co, Cu, Ni, Pt, W and four nitrides, with no silicide or aluminide among them. They were listed beforehand, but the model was then changed after runs on closely related cycles, and a few weren't calculated. In rev-vdW-DF2 it grew the metal in 13 of 15 that did (7 if every adsorbate crowds every other, and 4 in RPBE), though two of those were only a Cu precursor's own decomposition. The count stayed at 13 until more of nitrogen's steps were added, which made it 14, but that came after these results had been seen, so the gain is no test. It grew the metal in just 2 of 12 more that had been set aside as poorer tests. It grew a conducting nitride in 2 of 10 that did, and only from 450 °C. Of 28 that gave an oxide, another nitride or nothing, it wrongly grew the conductor in 11 (4 with that crowding), and nothing in 14. With O₂ or O₃ as the only co-reactant, all 12 processes of Co, Cu, Ni and W really gave oxides, but it gave the metal in 7. It was off by a mean 122 K (23% of the absolute temperature; +89 K with its sign) in 11 lowest reported temperatures of growth, most of all on the nitrides, against 79 K for guessing their median. In 11 temperatures of decomposition, many only bounds and none on Cu or Ni, it was off by 264 K (51%; +264 K), or 135 K (26%; +84 K) with graphite, against 66 K. Those figures count as 650 °C the 2 that didn't grow below that, and the 7 that didn't decompose (1 with graphite).", "Against the tabulated enthalpies of 26 whole reactions of 12 precursors (halides, carbonyls and RuO₄), for each molecule of precursor, the mean absolute error was 1.57 eV (47% of the mean size) in rev-vdW-DF2, 1.59 (47%) in r²SCAN+rVV10, 1.94 (57%) in optB88-vdW and 1.76 (52%) in RPBE. Every one was too far uphill in every method, so the methods' spread doesn't show this error. VASP repeated three of them in all but RPBE, and was a further 0.05 to 0.36 eV uphill (2% to 13% of the error). In rev-vdW-DF2, 93 differences between them of over 0.3 eV (5.1 on average) were 15% off, and 95% had the right sign. So rev-vdW-DF2 missed our pass mark (0.5 eV and 15%). For 3 that burn two precursors' ligands, the mean absolute error was 5.53 eV (8.9% of the mean size) in rev-vdW-DF2, 4.46 (7.1%) in r²SCAN+rVV10, 5.67 (9.1%) in optB88-vdW and 4.88 (7.8%) in RPBE. So rev-vdW-DF2 missed our pass mark (the same).", "Against 15 barriers of small molecules on Ru, Rh, Ir and NiAl, derived from measurements (three are those of functionals that match molecular beams, one of them RPBE), the mean absolute error was 0.41 eV (46% of the mean size) in rev-vdW-DF2, 0.50 (55%) in r²SCAN+rVV10, 0.35 (39%) in optB88-vdW and 0.16 (18%) in RPBE. On average rev-vdW-DF2 put the 7 from the gas 0.56 eV (77%) too low, the 5 splittings on the surface 0.29 eV (31%) too low and the 3 recombinations 0.28 eV (22%) too high. In rev-vdW-DF2, 29 differences between them of over 0.2 eV (0.87 on average) were 58% off, and 86% had the right sign. So rev-vdW-DF2 missed our pass mark (0.2 eV and 25%, with differences under 50% off and 85% right in sign). RPBE met it. Trends between faces are barely tested. No measured case had a halogen, a precursor or a large ligand, or was on Mo or a silicide.", "Against 9 binding energies of H, O and small molecules on Ru, Rh and Ir, derived from measurements, the mean absolute error was 0.33 eV (29% of the mean size) in rev-vdW-DF2, 0.49 (43%) in r²SCAN+rVV10, 0.33 (29%) in optB88-vdW and 0.29 (25%) in RPBE. In rev-vdW-DF2, all of them were too strong. RPBE's error is mostly that of NH₃ and two alkanes, which it binds too weakly or not at all. In rev-vdW-DF2, 7 differences between them of over 0.2 eV (0.61 on average) were 25% off, and 100% had the right sign. So rev-vdW-DF2 missed our pass mark (0.2 eV and 25%, with differences under 50% off and 85% right in sign). Trends between faces are barely tested. No measured case had a halogen, a precursor or a large ligand, or was on Mo or a compound."], "this_network": {"fragments": 93, "steps": {"with a saddle": 176, "with an estimated top": 1}, "layers": 17}, "how_steps_are_given": "Each functional's list is the reaction energy and the barrier (electronic, in eV), and log10 of the rate constant per second at 200, 300 and 400 °C. All are for the bare face, and count from reactants that lie apart, so crowding changes them. A rate is the constant times each reactant's coverage, and a landing's is for one site at its dose's pressure. The bonds and the prefactor are rev-vdW-DF2's, and the prefactor goes with the electronic barrier at 300 °C. The lists of fastest steps rank only scissions, chosen transfers and desorption, and not additions or most other reverse steps, which may be faster.", "cycle": {"simulation": "rev-vdW-DF2's at 275 °C", "outcome": "self-limited growth", "its last cycle's balance for each Ni atom, to two figures, without traces but with side reactions, which an endless supply of gas can make huge": "Ni(Me-amd)2(g) + 4.4 O2(g) → Ni(s) + 0.16 CH2CO(g) + 3.2 CO2(g) + 4 HCN(g) + 0.51 CO(g) + 5 H2(g) + 1.9 H2O(g)", "route": "One closed route along that cycle's net flows, for one unit of Ni. Others run beside it, so its net reaction needn't be the balance.", "net": {"reaction": "Ni(Me-amd)2(g) + 4 O2(g) → Ni(s) + 4 CO2(g) + 4 HCN(g) + 7 H2(g)", "electronic energy, and free energy at 200, 300 and 400 °C with each gas at 1 bar, in eV": {"rev-vdW-DF2": [-9.07, -16.86, -18.15, -19.46], "r²SCAN+rVV10": [-7.93, -15.72, -17.01, -18.32], "optB88-vdW": [-9.41, -17.21, -18.5, -19.81], "RPBE": [-10.1, -17.89, -19.19, -20.5]}, "agreement": "The functionals agree on the sign at 300 °C, where they differ by up to 2.18 eV, or 12% of its mean size.", "by_other_methods": {"about": "Enthalpy at 298 K, partly from measurement. The gases and the solid's free atoms are in each method, in Gaussians, with rev-vdW-DF2's vibrations. The atoms condense by their elements' measured enthalpies of sublimation (CRC Handbook, 2000), and a compound forms from its elements in rev-vdW-DF2. It has no spin–orbit coupling, whose lowering of a heavy atom would put deposition further downhill. No rate or simulation uses it. Against the tabulated enthalpies of 12 reductions of gaseous halides and oxides by H₂, the mean absolute error was 0.46 eV (20% of the mean size) in ωB97M-V, 0.55 (23%) in ωB97M(2) and 0.35 (15%) in CCSD(T). So ωB97M-V missed our pass mark (0.5 eV and 15%). On the 26 reactions by which the slabs' methods were checked, the mean absolute error was 0.72 eV (21% of the mean size) in ωB97M-V, 0.85 (25%) in ωB97M(2) and 0.32 (9.4%) in CCSD(T). On the 3 that burn ligands, the mean absolute error was 1.68 eV (2.7% of the mean size) in ωB97M-V, 1.68 (2.7%) in ωB97M(2) and 0.32 (2.1%) in CCSD(T) (on the 1 that gave a value). No scored case had Rh or Ir. The double hybrid ωB97M(2) can break down on Ni and Co complexes: it gives 4.0 eV for Ni(CO)4 → Ni + 4 CO, over twice CCSD(T)'s 1.9. No scored case had Co.", "enthalpy_at_25_°C_eV": {"CCSD(T)": -11.97, "ωB97M-V": -11.61, "ωB97M(2)": -11.19}}}, "doses": [{"dose": "Ni(Me-amd)2", "sum": "Ni(Me-amd)2(g) + 4 O* → Ni(s) + 2 CO2(g) + 4 HCN(g) + 13/2 H2(g) + CHC*", "steps": [{"step": "Ni(Me-amd)2(g) → Ni(Me-amd)2*", "rev-vdW-DF2": [-3.37, 0.0, 3.7, 3.7, 3.7], "r²SCAN+rVV10": [-3.81, 0.0, 3.7, 3.7, 3.7], "optB88-vdW": [-3.37, 0.0, 3.7, 3.7, 3.7], "RPBE": [0.29, 0.29, -11.0, -10.4, -9.9]}, {"step": "Ni(Me-amd)2* → Ni(CH3NC(CH3)NCH2)(Me-amd)* + H*", "rev-vdW-DF2": [-0.22, 0.6, 8.1, 9.0, 9.6], "r²SCAN+rVV10": [-0.15, 0.65, 7.5, 8.5, 9.2], "optB88-vdW": [-0.14, 0.7, 7.0, 8.1, 8.9], "RPBE": [-0.05, 0.75, 6.5, 7.7, 8.5], "bonds_at_the_saddle": "C–H 1.52 Å", "log10_prefactor": 14.3}, {"step": "Ni(CH3NC(CH3)NCH2)(Me-amd)* → Ni(Me-amd)* + CH3NC(CH3)NCH2*", "note": "Its top is the highest of several saddles.", "rev-vdW-DF2": [0.31, 0.99, 4.6, 6.4, 7.7], "r²SCAN+rVV10": [0.08, 0.76, 7.0, 8.5, 9.5], "optB88-vdW": [0.18, 0.97, 4.9, 6.7, 7.9], "RPBE": [-0.65, 0.55, 9.3, 10.3, 11.1], "bonds_at_the_saddle": "Ni–N 2.63 Å", "log10_prefactor": 15.2}, {"step": "Ni(Me-amd)* + O* → NiO(Me-amd)*", "rev-vdW-DF2": [-0.26, 0.13, 11.5, 11.7, 11.9], "r²SCAN+rVV10": [-0.29, 0.13, 11.4, 11.6, 11.8], "optB88-vdW": [-0.22, 0.11, 11.6, 11.8, 12.0], "RPBE": [0.07, 0.14, 11.3, 11.5, 11.7], "bonds_at_the_saddle": "Ni–O 2.39 Å", "log10_prefactor": 12.8}, {"step": "NiO(Me-amd)* → NiO* + Me-amd*", "rev-vdW-DF2": [0.6, 0.78, 5.1, 6.6, 7.6], "r²SCAN+rVV10": [0.51, 0.69, 6.1, 7.4, 8.3], "optB88-vdW": [0.59, 0.75, 5.4, 6.9, 7.9], "RPBE": [0.33, 0.61, 6.9, 8.1, 8.9], "bonds_at_the_saddle": "Ni–N 2.79 Å", "log10_prefactor": 13.5}, {"step": "Me-amd* → CH3NC(CH3)NCH2* + H*", "rev-vdW-DF2": [-0.19, 0.55, 8.7, 9.5, 10.1], "r²SCAN+rVV10": [-0.1, 0.64, 7.8, 8.7, 9.4], "optB88-vdW": [-0.12, 0.65, 7.6, 8.6, 9.3], "RPBE": [-0.04, 0.69, 7.3, 8.3, 9.1], "bonds_at_the_saddle": "C–H 1.52 Å", "log10_prefactor": 14.4}, {"step": "CH3NC(CH3)NCH2* → CH3NC(CH3)NCH* + H*", "times": "2", "rev-vdW-DF2": [-0.09, 0.57, 8.6, 9.4, 10.0], "r²SCAN+rVV10": [-0.03, 0.6, 8.2, 9.1, 9.8], "optB88-vdW": [0.01, 0.68, 7.4, 8.5, 9.2], "RPBE": [0.04, 0.68, 7.4, 8.5, 9.2], "bonds_at_the_saddle": "C–H 1.62 Å", "log10_prefactor": 14.4}, {"step": "CH3NC(CH3)NCH* → CH3NC(CH3)NC* + H*", "times": "2", "rev-vdW-DF2": [-0.38, 0.49, 9.2, 9.9, 10.4], "r²SCAN+rVV10": [-0.22, 0.64, 7.6, 8.6, 9.3], "optB88-vdW": [-0.38, 0.5, 9.0, 9.8, 10.3], "RPBE": [-0.53, 0.31, 11.1, 11.5, 11.7], "bonds_at_the_saddle": "C–H 1.45 Å", "log10_prefactor": 14.2}, {"step": "CH3NC(CH3)NC* → CH2NC(CH3)NC* + H*", "times": "2", "rev-vdW-DF2": [0.06, 0.78, 5.8, 6.9, 7.8], "r²SCAN+rVV10": [0.16, 0.83, 5.2, 6.5, 7.4], "optB88-vdW": [0.13, 0.89, 4.6, 6.0, 6.9], "RPBE": [0.33, 1.03, 3.2, 4.8, 5.9], "bonds_at_the_saddle": "C–H 1.54 Å", "log10_prefactor": 13.8}, {"step": "CH2NC(CH3)NC* → CHNC(CH3)NC* + H*", "times": "2", "rev-vdW-DF2": [-0.18, 0.5, 9.0, 9.7, 10.2], "r²SCAN+rVV10": [-0.24, 0.44, 9.7, 10.3, 10.7], "optB88-vdW": [-0.07, 0.62, 7.7, 8.7, 9.4], "RPBE": [-0.06, 0.67, 7.2, 8.3, 9.0], "bonds_at_the_saddle": "C–H 1.64 Å", "log10_prefactor": 14.1}, {"step": "CHNC(CH3)NC* → CNC(CH3)NC* + H*", "times": "2", "rev-vdW-DF2": [-0.72, 0.18, 13.0, 13.1, 13.1], "r²SCAN+rVV10": [-0.7, 0.17, 13.0, 13.1, 13.1], "optB88-vdW": [-0.7, 0.22, 12.5, 12.8, 12.9], "RPBE": [-0.85, 0.03, 13.0, 13.1, 13.1], "bonds_at_the_saddle": "C–H 1.44 Å", "log10_prefactor": 14.6}, {"step": "NiO* → Ni(s) + O*, as at a kink, with no saddle by assumption", "reaction_energy_eV": {"rev-vdW-DF2": -1.32, "r²SCAN+rVV10": -1.31, "optB88-vdW": -1.27, "RPBE": -1.27}}, {"step": "CNC(CH3)NC* + O* → CNC(CH3)(O)NC*", "times": "2", "rev-vdW-DF2": [1.42, 1.57, -4.1, -1.2, 0.8], "r²SCAN+rVV10": [1.32, 1.46, -2.9, -0.2, 1.7], "optB88-vdW": [1.38, 1.57, -4.1, -1.2, 0.8], "RPBE": [1.51, 1.89, -7.5, -4.0, -1.6], "bonds_at_the_saddle": "C–O 1.76 Å", "log10_prefactor": 12.6}, {"step": "CNC(CH3)(O)NC* → CH3C(O)NC* + CN*", "times": "2", "rev-vdW-DF2": [-0.75, 0.03, 12.8, 12.9, 12.9], "r²SCAN+rVV10": [-0.91, 0.02, 12.9, 13.0, 13.0], "optB88-vdW": [-0.74, 0.01, 13.0, 13.0, 13.1], "RPBE": [-0.84, 0.0, 13.0, 13.1, 13.1], "bonds_at_the_saddle": "C–N 1.74 Å", "log10_prefactor": 13.2}, {"step": "CH3C(O)NC* → CH2C(O)NC* + H*", "times": "2", "rev-vdW-DF2": [0.71, 1.35, -0.7, 1.5, 3.1], "r²SCAN+rVV10": [0.55, 1.29, 0.0, 2.1, 3.5], "optB88-vdW": [0.81, 1.48, -2.0, 0.4, 2.1], "RPBE": [1.25, 1.87, -6.3, -3.1, -0.8], "bonds_at_the_saddle": "C–H 1.47 Å", "log10_prefactor": 13.4}, {"step": "CH2C(O)NC* → CH2CO* + CN*", "times": "2", "rev-vdW-DF2": [-0.09, 0.55, 8.7, 9.6, 10.3], "r²SCAN+rVV10": [-0.23, 0.66, 7.5, 8.7, 9.5], "optB88-vdW": [-0.04, 0.56, 8.6, 9.6, 10.3], "RPBE": [-0.03, 0.46, 9.7, 10.5, 11.0], "bonds_at_the_saddle": "N–C 1.97 Å", "log10_prefactor": 14.5}, {"step": "CH2CO* → CHCO* + H*", "times": "2", "rev-vdW-DF2": [-0.42, 0.43, 10.0, 10.6, 11.0], "r²SCAN+rVV10": [-0.39, 0.49, 9.4, 10.1, 10.6], "optB88-vdW": [-0.33, 0.55, 8.8, 9.6, 10.2], "RPBE": [-0.35, 0.49, 9.4, 10.0, 10.5], "bonds_at_the_saddle": "C–H 1.39 Å", "log10_prefactor": 14.4}, {"step": "CHCO* → CO* + CH*", "times": "2", "rev-vdW-DF2": [-0.83, 0.31, 10.2, 10.8, 11.2], "r²SCAN+rVV10": [-0.58, 0.49, 8.3, 9.2, 9.8], "optB88-vdW": [-0.88, 0.3, 10.3, 10.9, 11.2], "RPBE": [-0.91, 0.24, 10.9, 11.4, 11.7], "bonds_at_the_saddle": "C–C 1.80 Å", "log10_prefactor": 13.5}, {"step": "CO* + O* → CO2*", "times": "2", "rev-vdW-DF2": [1.13, 1.62, -3.8, -0.8, 1.4], "r²SCAN+rVV10": [1.22, 1.52, -2.7, 0.1, 2.1], "optB88-vdW": [1.07, 1.62, -3.7, -0.7, 1.4], "RPBE": [0.49, 1.59, -3.4, -0.5, 1.6], "bonds_at_the_saddle": "O–C 1.59 Å", "log10_prefactor": 13.5}, {"step": "CO2* → CO2(g)", "times": "2", "rev-vdW-DF2": [0.15, 0.15, 12.5, 12.6, 12.7], "r²SCAN+rVV10": [0.22, 0.22, 11.8, 12.0, 12.2], "optB88-vdW": [0.21, 0.21, 11.9, 12.1, 12.3], "RPBE": [-0.08, 0.0, 13.0, 13.1, 13.1], "log10_prefactor": 14.0}, {"step": "2 CH* → C2H2*", "rev-vdW-DF2": [-0.32, 0.75, 5.0, 6.5, 7.4], "r²SCAN+rVV10": [-0.52, 0.66, 6.0, 7.3, 8.1], "optB88-vdW": [-0.28, 0.78, 4.6, 6.1, 7.2], "RPBE": [-0.31, 0.78, 4.7, 6.2, 7.2], "bonds_at_the_saddle": "C–C 1.90 Å", "log10_prefactor": 13.0}, {"step": "C2H2* → CHC* + H*", "rev-vdW-DF2": [0.31, 1.13, 2.9, 4.8, 6.1], "r²SCAN+rVV10": [0.29, 1.13, 2.9, 4.8, 6.2], "optB88-vdW": [0.34, 1.17, 2.4, 4.4, 5.8], "RPBE": [0.39, 1.24, 1.7, 3.9, 5.3], "bonds_at_the_saddle": "C–H 1.77 Å", "log10_prefactor": 14.7}, {"step": "CN* + H* → HCN*", "times": "4", "rev-vdW-DF2": [-0.07, 1.0, 3.3, 5.2, 6.5], "r²SCAN+rVV10": [0.06, 1.1, 2.3, 4.3, 5.7], "optB88-vdW": [-0.07, 1.02, 3.1, 5.0, 6.3], "RPBE": [-0.09, 1.0, 3.3, 5.2, 6.5], "bonds_at_the_saddle": "C–H 1.66 Å", "log10_prefactor": 13.9}, {"step": "HCN* → HCN(g)", "times": "4", "rev-vdW-DF2": [1.7, 1.7, -0.9, 2.2, 4.3], "r²SCAN+rVV10": [1.92, 1.92, -3.2, 0.3, 2.7], "optB88-vdW": [1.55, 1.55, 0.7, 3.5, 5.4], "RPBE": [0.83, 0.83, 8.3, 9.8, 10.8], "log10_prefactor": 17.1}, {"step": "2 H* → H2*, with no saddle by assumption", "times": "13/2", "note": "Many starts of H2* fell apart as they relaxed on the learned potential PET-MAD, so the simulation lets it split and rejoin with no saddle, beside any path that has one. DFT didn't test that.", "reaction_energy_eV": {"rev-vdW-DF2": 0.82, "r²SCAN+rVV10": 0.85, "optB88-vdW": 0.79, "RPBE": 0.76}}, {"step": "H2* → H2(g)", "times": "13/2", "rev-vdW-DF2": [0.26, 0.26, 11.8, 12.2, 12.4], "r²SCAN+rVV10": [0.35, 0.35, 10.9, 11.4, 11.7], "optB88-vdW": [0.2, 0.2, 12.5, 12.7, 12.9], "RPBE": [0.0, 0.0, 13.0, 13.1, 13.1], "log10_prefactor": 14.4}]}, {"dose": "O2", "sum": "4 O2(g) + CHC* → 2 CO2(g) + 1/2 H2(g) + 4 O*", "steps": [{"step": "O2(g) → O2*", "times": "4", "rev-vdW-DF2": [-1.67, 0.0, 5.2, 5.1, 5.1], "r²SCAN+rVV10": [-1.82, 0.0, 5.2, 5.1, 5.1], "optB88-vdW": [-1.73, 0.0, 5.2, 5.1, 5.1], "RPBE": [-0.91, 0.0, 5.2, 5.1, 5.1]}, {"step": "O2* → 2 O*, with no saddle by assumption", "times": "4", "note": "Many starts of O2* fell apart as they relaxed on the learned potential PET-MAD, so the simulation lets it split and rejoin with no saddle, beside any path that has one. DFT didn't test that.", "reaction_energy_eV": {"rev-vdW-DF2": -3.28, "r²SCAN+rVV10": -3.46, "optB88-vdW": -3.27, "RPBE": -3.09}}, {"step": "CHC* + O* → CHCO*", "rev-vdW-DF2": [0.09, 1.81, -5.9, -2.6, -0.2], "r²SCAN+rVV10": [0.19, 1.97, -7.6, -4.0, -1.4], "optB88-vdW": [0.12, 1.82, -6.0, -2.7, -0.3], "RPBE": [-0.1, 1.78, -5.6, -2.3, 0.0], "bonds_at_the_saddle": "C–O 1.85 Å", "log10_prefactor": 13.3}, {"step": "CHCO* → CO* + CH*", "values": "as above"}, {"step": "CH* + O* → HCO*", "rev-vdW-DF2": [0.52, 1.46, -2.2, 0.5, 2.4], "r²SCAN+rVV10": [0.6, 1.5, -2.7, 0.2, 2.1], "optB88-vdW": [0.49, 1.47, -2.3, 0.4, 2.4], "RPBE": [0.38, 1.47, -2.3, 0.5, 2.4], "bonds_at_the_saddle": "C–O 1.78 Å", "log10_prefactor": 13.4}, {"step": "HCO* → CO* + H*", "rev-vdW-DF2": [-1.26, 0.21, 11.3, 11.7, 11.9], "r²SCAN+rVV10": [-1.22, 0.16, 11.8, 12.1, 12.2], "optB88-vdW": [-1.21, 0.25, 10.9, 11.3, 11.6], "RPBE": [-1.31, 0.22, 11.2, 11.6, 11.8], "bonds_at_the_saddle": "C–H 1.17 Å", "log10_prefactor": 13.5}, {"step": "CO* + O* → CO2*", "times": "2", "values": "as above"}, {"step": "CO2* → CO2(g)", "times": "2", "values": "as above"}, {"step": "2 H* → H2*, with no saddle by assumption", "times": "1/2", "values": "as above"}, {"step": "H2* → H2(g)", "times": "1/2", "values": "as above"}]}]}, "competing_reactions": {"fastest_steps_of_each_reactant_and_ligand": {"Ni(Me-amd)2*": [{"step": "Ni(Me-amd)2* → Ni(CH3NC(CH3)NCH2)(Me-amd)* + H*", "values": "as above"}, {"step": "Ni(Me-amd)2* → Ni(Me-amd)* + Me-amd*", "rev-vdW-DF2": [0.27, 0.94, 5.5, 7.3, 8.5], "r²SCAN+rVV10": [0.03, 0.78, 7.2, 8.7, 9.7], "optB88-vdW": [0.16, 0.85, 6.5, 8.1, 9.2], "RPBE": [-0.67, 0.32, 12.1, 12.7, 13.1], "bonds_at_the_saddle": "Ni–N 2.97 Å", "log10_prefactor": 15.6}, {"step": "Ni(Me-amd)2* + O* → Ni(CH3NC(CH3)NCH2)(Me-amd)* + OH*", "rev-vdW-DF2": [0.0, 1.1, 2.9, 4.7, 6.0], "r²SCAN+rVV10": [-0.11, 1.01, 3.8, 5.5, 6.7], "optB88-vdW": [0.04, 1.13, 2.5, 4.4, 5.7], "RPBE": [0.13, 1.23, 1.5, 3.6, 5.0], "bonds_at_the_saddle": "C–H 1.63 Å, H–O 1.07 Å", "log10_prefactor": 14.4}, {"step": "Ni(Me-amd)2* → Ni(Me-amd)2(g)", "rev-vdW-DF2": [3.37, 3.37, -11.2, -5.0, -0.6], "r²SCAN+rVV10": [3.81, 3.81, -15.9, -8.9, -4.0], "optB88-vdW": [3.37, 3.37, -11.2, -5.0, -0.7], "RPBE": [-0.29, 0.0, 13.0, 13.1, 13.1], "log10_prefactor": 24.6}], "O2*": [{"step": "O2* → 2 O*", "rev-vdW-DF2": [-3.28, 0.04, 12.4, 12.4, 12.5], "r²SCAN+rVV10": [-3.46, 0.01, 12.7, 12.7, 12.7], "optB88-vdW": [-3.27, 0.04, 12.3, 12.4, 12.4], "RPBE": [-3.09, 0.07, 12.0, 12.1, 12.2], "bonds_at_the_saddle": "O–O 1.51 Å", "log10_prefactor": 12.7}, {"step": "O2* → O2(g)", "rev-vdW-DF2": [1.67, 1.67, -0.8, 2.2, 4.2], "r²SCAN+rVV10": [1.82, 1.82, -2.5, 0.8, 3.1], "optB88-vdW": [1.73, 1.73, -1.4, 1.7, 3.8], "RPBE": [0.91, 0.91, 7.3, 8.9, 10.0], "log10_prefactor": 16.9}], "Me-amd*": [{"step": "Me-amd* → CH3NC(CH3)NCH2* + H*", "values": "as above"}, {"step": "Me-amd* + O* → CH3NC(CH3)NCH2* + OH*", "rev-vdW-DF2": [0.03, 1.16, 1.2, 3.1, 4.4], "r²SCAN+rVV10": [-0.07, 1.2, 0.9, 2.8, 4.1], "optB88-vdW": [0.07, 1.23, 0.5, 2.5, 3.9], "RPBE": [0.14, 1.5, -2.4, 0.1, 1.9], "bonds_at_the_saddle": "C–H 1.44 Å, H–O 1.17 Å", "log10_prefactor": 13.3}]}, "the_precursor_alone": {"about": "One dose and purge of the precursor on the clean face at 400 °C, in rev-vdW-DF2's simulation.", "gases_given_off_less_taken_up_per_nm2": {"H2(g)": 17, "HCN(g)": 9.5, "Ni(Me-amd)2(g)": -2.4, "C2H2(g)": 0.02}, "left_on_each_nm2": {"C2*": 4.7, "C*": 0.093}, "one_of_its_routes": "Ni(Me-amd)2(g) → Ni(s) + 4 HCN(g) + 7 H2(g) + 2 C2*", "steps": [{"step": "Ni(Me-amd)2(g) → Ni(Me-amd)2*", "values": "as above"}, {"step": "Ni(Me-amd)2* → Ni(CH3NC(CH3)NCH2)(Me-amd)* + H*", "values": "as above"}, {"step": "Ni(CH3NC(CH3)NCH2)(Me-amd)* → Ni(Me-amd)* + CH3NC(CH3)NCH2*", "values": "as above"}, {"step": "Ni(Me-amd)* → Ni* + Me-amd*", "rev-vdW-DF2": [0.19, 0.41, 8.8, 9.5, 10.0], "r²SCAN+rVV10": [0.18, 0.51, 7.7, 8.6, 9.3], "optB88-vdW": [0.21, 0.4, 8.9, 9.6, 10.1], "RPBE": [0.19, 0.33, 9.6, 10.2, 10.6], "bonds_at_the_saddle": "Ni–N 3.47 Å", "log10_prefactor": 13.1}, {"step": "Me-amd* → CH3NC(CH3)NCH2* + H*", "values": "as above"}, {"step": "CH3NC(CH3)NCH2* → CH3NC(CH3)NCH* + H*", "times": "2", "values": "as above"}, {"step": "CH3NC(CH3)NCH* → CH3NC(CH3)NC* + H*", "times": "2", "values": "as above"}, {"step": "CH3NC(CH3)NC* → CH2NC(CH3)NC* + H*", "times": "2", "values": "as above"}, {"step": "CH2NC(CH3)NC* → CHNC(CH3)NC* + H*", "times": "2", "values": "as above"}, {"step": "CHNC(CH3)NC* → CNC(CH3)NC* + H*", "times": "2", "values": "as above"}, {"step": "CNC(CH3)NC* → CNC(CH2)NC* + H*", "times": "2", "rev-vdW-DF2": [0.64, 1.73, -4.0, -1.2, 0.9], "r²SCAN+rVV10": [0.63, 1.79, -4.7, -1.7, 0.4], "optB88-vdW": [0.65, 1.74, -4.2, -1.3, 0.8], "RPBE": [0.76, 2.08, -7.8, -4.3, -1.8], "bonds_at_the_saddle": "C–H 1.83 Å", "log10_prefactor": 14.0}, {"step": "CNC(CH2)NC* → CH2CNC* + CN*", "times": "2", "rev-vdW-DF2": [0.76, 1.44, -1.5, 1.1, 2.8], "r²SCAN+rVV10": [0.4, 1.38, -0.8, 1.6, 3.3], "optB88-vdW": [0.84, 1.5, -2.1, 0.6, 2.4], "RPBE": [1.3, 1.95, -6.9, -3.4, -0.9], "bonds_at_the_saddle": "C–N 1.92 Å", "log10_prefactor": 13.8}, {"step": "CH2CNC* → CH2C* + CN*", "times": "2", "rev-vdW-DF2": [-0.59, 0.42, 9.3, 10.0, 10.6], "r²SCAN+rVV10": [-0.79, 0.41, 9.4, 10.2, 10.7], "optB88-vdW": [-0.61, 0.4, 9.5, 10.2, 10.7], "RPBE": [-0.59, 0.4, 9.5, 10.3, 10.8], "bonds_at_the_saddle": "N–C 1.84 Å", "log10_prefactor": 13.7}, {"step": "CH2C* → CHC* + H*", "times": "2", "rev-vdW-DF2": [-0.03, 0.84, 5.4, 6.7, 7.6], "r²SCAN+rVV10": [-0.11, 0.75, 6.3, 7.5, 8.3], "optB88-vdW": [0.08, 0.96, 4.1, 5.6, 6.7], "RPBE": [0.16, 1.01, 3.6, 5.2, 6.4], "bonds_at_the_saddle": "C–H 1.34 Å", "log10_prefactor": 14.1}, {"step": "CHC* → C2* + H*", "times": "2", "rev-vdW-DF2": [0.51, 1.3, 1.0, 3.1, 4.7], "r²SCAN+rVV10": [0.42, 1.28, 1.2, 3.3, 4.8], "optB88-vdW": [0.53, 1.35, 0.4, 2.6, 4.2], "RPBE": [0.57, 1.35, 0.4, 2.7, 4.3], "bonds_at_the_saddle": "C–H 1.46 Å", "log10_prefactor": 14.5}, {"step": "CN* + H* → HCN*", "times": "4", "values": "as above"}, {"step": "HCN* → HCN(g)", "times": "4", "values": "as above"}, {"step": "2 H* → H2*, with no saddle by assumption", "times": "7", "values": "as above"}, {"step": "H2* → H2(g)", "times": "7", "values": "as above"}, {"step": "Ni* → Ni(s)", "reaction_energy_eV": {"rev-vdW-DF2": -1.17, "r²SCAN+rVV10": -1.26, "optB88-vdW": -1.11, "RPBE": -1.05}}]}, "by_thermodynamics": {"about": "Each reactant's most favourable overall reaction by itself or with the film, whatever its rate, among the calculated solids and this network's gases, by rev-vdW-DF2's free energy at 300 °C.", "Ni(Me-amd)2": {"reaction": "Ni(Me-amd)2(g) → Ni(s) + 7/2 C(s) + 2 N2(g) + 9/2 CH4(g)", "electronic energy, and free energy at 200, 300 and 400 °C with each gas at 1 bar, in eV": {"rev-vdW-DF2": [-3.62, -7.42, -8.11, -8.79], "r²SCAN+rVV10": [-3.66, -7.45, -8.15, -8.83], "optB88-vdW": [-3.75, -7.54, -8.24, -8.92], "RPBE": [-4.39, -8.19, -8.88, -9.56]}, "agreement": "The functionals agree on the sign at 300 °C, where they differ by up to 0.77 eV, or 9% of its mean size."}, "O2": {"reaction": "2 Ni(s) + O2(g) → 2 NiO(s)", "electronic energy, and free energy at 200, 300 and 400 °C with each gas at 1 bar, in eV": {"rev-vdW-DF2": [-2.99, -2.14, -1.96, -1.79], "r²SCAN+rVV10": [-5.02, -4.16, -3.99, -3.82], "optB88-vdW": [-3.4, -2.54, -2.37, -2.2], "RPBE": [-2.08, -1.22, -1.05, -0.88]}, "agreement": "The functionals agree on the sign at 300 °C, where they differ by up to 2.94 eV, or 126% of its mean size."}}, "decomposition_in_the_gas": {"method": "Single points in Gaussian bases in our DFT code, on PBE0-D3(BJ) structures, for the single steps that a search with the learned potential OrbMol-v2 found likeliest. Saddles have transition-state theory's rates, and bonds that break without one a ceiling, from rejoining at every collision. The rates are for 10 Pa of the vapour in 100 Pa of N2, and are forward ones alone, so less is lost where the products rejoin. Surfaces, chains and routes of several steps aren't counted, and can be far faster. Against 5 measured rates of silanes' and aluminium alkyls' eliminations at high pressure, the rates were off by a mean factor of 18.1 in ωB97M-V, 19.8 in PBE0-D3(BJ) and 86.0 in r²SCAN-D4. As free-energy barriers, in ωB97M-V, 8 differences between them of over 0.2 eV (0.68 on average) were 29% off, and 100% had the right sign. So ωB97M-V missed our pass mark (tenfold, with differences under 50% off and 85% right in sign). No transition metal's rate was checked, nor the slowing at low pressure. These rates aren't in the simulation.", "Ni(Me-amd)2": {"fastest_at_400_°C": "Ni(Me-amd)2 → NiH(Me-amd) + CH3NC(CH3)NCH2", "doubts": ["Some of these results are doubtful; see the notes after them."], "log10 of a ceiling on the calculated channels' forward rate per second at 200, 300 and 400 °C": {"ωB97M-V": [-7.4, -2.3, 1.3], "PBE0-D3(BJ)": [-8.8, -3.4, 0.4], "r²SCAN-D4": [-7.5, -3.5, -0.3], "ωB97M(2)": [-10.5, -4.7, -1.8], "CCSD(T)": [-9.3, -5.1, -1.8]}, "notes_on_the_results": {"doubts": ["The fastest channel, Ni(Me-amd)2 → NiH(Me-amd) + CH3NC(CH3)NCH2, needs a change of spin, so its real rate may be lower by many powers of ten.", "ωB97M-V's energy of Ni(Me-amd)2 → NiH(Me-amd) + CH3NC(CH3)NCH2 is 43 kJ/mol below CCSD(T)'s 326 (both electronic), so the main value is unsure.", "The energy of Ni(Me-amd)2 → NiH(Me-amd) + CH3NC(CH3)NCH2 by ωB97M(2) lies 43 kJ/mol outside the other functionals' 283 to 305 (all electronic). Either side may be wrong."]}}, "O2": {"fastest_at_400_°C": "O2 → 2 O", "log10 of a ceiling on the calculated channels' forward rate per second at 200, 300 and 400 °C": {"ωB97M-V": [-48.3, -38.7, -32.0], "PBE0-D3(BJ)": [-49.1, -39.4, -32.5], "r²SCAN-D4": [-51.4, -41.2, -34.1], "ωB97M(2)": [-47.9, -38.4, -31.7], "CCSD(T)": [-45.8, -36.6, -30.2]}}}}, "simulated_growth": {"about": "Simulated every 25 °C. Growth is the metal's atoms a nm² in the last cycle, and counts from 0.15. It's unlimited, as in chemical vapour deposition, if it's over 30 or if a dose of the precursor by itself still deposits over a quarter as much after 200 to 1,900 s of it, on the shared steps, which lack any traps or routes that this cycle's add. That deposit may then still be changing, by tenfold or more. What one reactant deposits otherwise is named at about that share, and etching is a net loss of the metal. Such rates assume an endless supply of gas. Self-limited growth needn't be saturated, since the cycle may clear the residues that stop a reactant by itself. A window is where growth is self-limited, the metal's share of the deposit is within 9 at.% of the film's, the precursor doesn't go on depositing with its residues, and no foreign solid is named. One is named only if it's favoured at the end of every dose (in unlimited growth, of the precursor's), among the elements and the incomplete set of compounds, nearly all binary, that were calculated. The face also has to hold over one atom a nm² of each of its foreign elements, even if only in whole ligands, so a solid may be favoured within a window too. Of several, the one that gains most for each of its atoms is named, though another may be more stable. All four functionals put every checked deposition from a halide, a carbonyl or RuO4 too far uphill, by about half of its enthalpy's mean size, so a lack of growth, or etching, may be false even where they agree.", "doubt": "With O2 or O3 alone, all 12 checked published processes of Co, Cu, Ni and W gave oxides, which can't grow in these cycles, so the growth of metallic Ni is probably false. With no Hubbard U, rev-vdW-DF2 forms NiO from its elements with a static energy of -1.50 eV, 40% less in size than r²SCAN+rVV10's -2.51, so it may miss an oxide. The precursor's carbon has no sink in the model's main runs, so any that stays shuts the face, and limits the growth by assumption. A lack of deposition by the precursor alone, or a window's upper end, is therefore no sign that it's stable. In the other limit, if its carbon can also become graphite with no barrier, which may be too easy, the precursor alone first goes on depositing at 300 °C in rev-vdW-DF2. Only bare C atoms and chains become graphite, so any other fragments can jam the face, and delay that by over 100 K. NiO leaves as fast as its vapour pressure in the model allows at 550 to 650 °C in RPBE. That rate is an upper bound, and the pressure can be several powers of ten off, so any etching, onset or end of growth there is unsure. Near or below the simulated amounts of CN* and O*, DFT's layers rebuild the face or react, so their saturation is unsure, and a real face may go on reacting. Whether rev-vdW-DF2 has a window rests on which adsorbates are assumed to crowd each other.", "rev-vdW-DF2": {"outcomes": {"50 to 125 °C": "no growth of Ni, with solid NiO favoured", "150 to 650 °C": "self-limited growth"}, "°C": [100, 150, 200, 250, 300, 350, 400], "Ni in a cycle": [0, 1.9, 2.2, 2.3, 2.4, 3.1, 4.2], "Ni from the precursor alone, with no sink for its carbon": [0, 0, 0, 0, 0, 0, 0], "Ni from the precursor alone, if its residues can form solids, and its carbon graphite, with no barrier": [0, 0, 0, 0.014, 0.46, 2.5, 13], "C left in broken ligands by its first dose": [12, 12, 12, 12, 11, 7.5, 9.5], "at_125_°C_where_the_cycles_give_no_growth": {"left_on_each_nm2": {"O*": 11, "CN*": 2.3, "NiO(Me-amd)*": 1.4}}}, "r²SCAN+rVV10": {"outcomes": {"50 to 175 °C": "no growth of Ni, with solid NiO favoured", "200 to 225 °C": "no growth of Ni, with solid C favoured", "250 to 275 °C": "no growth of Ni, with solid NiO favoured", "300 to 650 °C": "self-limited growth"}, "°C": [100, 150, 200, 250, 300, 350, 400], "Ni in a cycle": [0, 0, 0, 0, 2.7, 3.9, 4.1], "Ni from the precursor alone, with no sink for its carbon": [0, 0, 0, 0, 0, 0, 0], "Ni from the precursor alone, if its residues can form solids, and its carbon graphite, with no barrier": [0, 0, 0, 0.0083, 0.18, 1.8, 8.4], "C left in broken ligands by its first dose": [15, 15, 15, 14, 12, 9.0, 9.4], "at_275_°C_where_the_cycles_give_no_growth": {"left_on_each_nm2": {"O*": 10, "CN*": 6.6}}}, "optB88-vdW": {"outcomes": {"50 to 150 °C": "no growth of Ni, with solid NiO favoured", "175 to 650 °C": "self-limited growth"}, "°C": [100, 150, 200, 250, 300, 350, 400], "Ni in a cycle": [0, 0, 2.1, 2.6, 2.7, 3.1, 4.6], "Ni from the precursor alone, with no sink for its carbon": [0, 0, 0, 0, 0.017, 0, 0], "Ni from the precursor alone, if its residues can form solids, and its carbon graphite, with no barrier": [0, 0, 0, 0.0057, 0.35, 2.0, 8.5], "C left in broken ligands by its first dose": [12, 12, 12, 12, 11, 7.1, 9.4], "at_150_°C_where_the_cycles_give_no_growth": {"left_on_each_nm2": {"O*": 10, "CN*": 4.3, "NiO(Me-amd)*": 0.78}}}, "RPBE": {"outcomes": {"50 to 200 °C": "no growth of Ni, with solid NiO favoured", "225 to 575 °C": "no growth of Ni", "600 to 650 °C": "etching"}, "°C": [100, 150, 200, 250, 300, 350, 400], "Ni in a cycle": [0, 0, 0, 0, 0, 0, 0], "Ni from the precursor alone, with no sink for its carbon": [0, 0, 0, 0, 0, 0, 0], "Ni from the precursor alone, if its residues can form solids, and its carbon graphite, with no barrier": [0, 0, 0, 0, 0, 0, 0], "C left in broken ligands by its first dose": [0, 0, 0, 0, 0, 0, 0], "at_400_°C_where_the_cycles_give_no_growth": {"left_on_each_nm2": {"O*": 5.8}}}, "rev-vdW-DF2, if every adsorbate crowds every other": {"50 to 175 °C": "no growth of Ni, with solid NiO favoured", "200 to 275 °C": "no growth of Ni, with solid C favoured", "300 to 325 °C": "self-limited growth, with solid C favoured", "350 to 400 °C": "no growth of Ni, with solid NiO favoured", "425 to 650 °C": "no growth of Ni"}}, "one_simulated_cycle": {"about": "Cycle 6 of rev-vdW-DF2's simulation at 275 °C, on each nm². Only the largest amounts are given.", "doses": [{"dose": "Ni(Me-amd)2", "gases_given_off_less_taken_up": {"H2(g)": 11, "HCN(g)": 9.3, "Ni(Me-amd)2(g)": -2.4, "H2O(g)": 1.3, "CO(g)": 1.2, "CO2(g)": 0.94, "CH2CO(g)": 0.38}, "left_after_its_purge": {"O*": 4.7, "CNC(CH3)NC*": 2.2, "C2*": 0.5, "CHC*": 0.41, "CNC(CH2)NC*": 0.17, "CN*": 0.16}}, {"dose": "O2", "gases_given_off_less_taken_up": {"O2(g)": -10, "CO2(g)": 6.5, "H2O(g)": 3.1, "H2(g)": 0.4, "HCN(g)": 0.16}, "left_after_its_purge": {"O*": 9.5, "CN*": 4.7}}]}, "simulated_window_up_to_400_°C": {"rev-vdW-DF2": "150 to 400 °C", "r²SCAN+rVV10": "300 to 400 °C", "optB88-vdW": "175 to 400 °C", "RPBE": "none", "agreement": "The functionals disagree on whether there is one.", "rev-vdW-DF2, if every adsorbate crowds every other": "none", "what the precursor's own deposition leaves of each window if its carbon can also become graphite with no barrier": {"rev-vdW-DF2": "150 to 300 °C", "r²SCAN+rVV10": "300 to 325 °C", "optB88-vdW": "175 to 300 °C"}, "caveat": "Within rev-vdW-DF2's window, a long dose of the precursor by itself favours solid C. It might go on decomposing on that solid, which the model can't show, so a real window may end far lower.", "solids_within_a_cycle": "At 275 °C rev-vdW-DF2 favours solid C after Ni(Me-amd)2, by 1.01 eV an atom; and NiO after O2, by 0.42 eV an atom. The model keeps such atoms on top, for another dose to remove, so a real film may be less pure, or that solid."}}